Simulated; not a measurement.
{"what": "the O 1s, Al 2p and Hf 4f XPS lines at a defect", "defect": "interstitial O", "place": "1.8 Å from the electrode's outer plane at interface 2", "stack": "amorphous HfO₂ between Ti₃AlC(001) electrodes", "series": ["XPS lines: Interstitial O, in a stack of amorphous HfO₂ between Ti₃AlC(001) electrodes, by its depth", "XPS lines: Interstitial O at the interface, for amorphous HfO₂ between electrodes, by the electrode"], "model": "The clean cell has 285 atoms and an area of 139 Å², with sides of 11.8 and 11.8 Å. It repeats the electrode and the oxide with no vacuum, so it's a shorted capacitor with two interfaces, whose outer planes of metal are 18.5 Å apart. The electrode is 5 atomic planes of cubic antiperovskite Ti₃AlC(001), ending in its planes of Ti and Al, as a stand-in for TiAlC. It has r²SCAN's lattice. The oxide has its exact formula, with no further oxygen for the electrode. So thin a glass lies partly in layers along the electrodes. The learned potential PET-MAD melted the oxide and cooled it over 19 ps to its bulk's density, with springs that kept the electrode whole and the layers from mixing. r²SCAN took the lowest of 3 such stacks, tried 14 local disturbances on it (none of the last round lowered it by over 0.06 eV), and relaxed its atoms and period. It is one model, and a real interface has many structures. A barrier comes from a straight line through the oxide's inner potentials, extended towards the metal, though in a glass they can bend. ", "method": "XPS binding energies by ΔSCF in VASP 6.6.1, with plane waves to 420 eV and PAW potentials, in the meta-GGA r²SCAN, the meta-GGA LAK and the GGA PBEsol, each self-consistent. A binding energy is the total energy with one core electron taken from one atom, less the ground state's, with the atoms held. The valence electrons relax about the hole. The hole is spherical and has no spin, and the other core electrons are frozen, so there are no multiplets, spin–orbit splittings, satellites or widths. The structures were relaxed beforehand in our DFT code's r²SCAN. The runs have the one k-point (¼, ¼, 0), 0.2 eV of Gaussian smearing and no spin. The electron goes to the Fermi level, so the cell stays neutral. The hole's periodic images are removed by this study's own model of a Gaussian charge between grounded plates, with the oxide's calculated optical permittivity. The metal's electrons screen the hole, partly on its own atom, whose gain is counted in the bands within about 1 eV of the Fermi level. Holes are made only in the metal and within about 5.5 Å of it, since in so small a cell a further one and its images can pull the oxide's conduction band down to the Fermi level. The defect has the lowest form that a search found near its site, from starts that were built by rule or proposed by learned potentials. It's named as it was built, and its bonds show what it became. Only a few of the added and near atoms have a hole. Most near ones were picked for a bond to an added atom or for the largest change of their potential in our DFT code, so they aren't typical. The Fermi level sets its charge. Its own images are removed by that model too, with the static permittivity and a charge that is fitted to the far atoms' levels. The PAW files are Al_GW, C, Hf_sv_GW, O and Ti_sv. Where mixing didn't settle, a run went on by direct minimisation, and any error from FEXCP is that first try's.", "known_errors": "Against measurements, this study's HSE06 values (r²SCAN's at metals) were off on average by 0.32 eV (28.4%) in 55 shifts of atoms at interfaces or defects (with the right sign in 50 of the 51 of 0.3 eV or more), 0.33 eV (12.1%) in 16 shifts between layers (with the right sign in 16 of the 16 of 0.3 eV or more) and 0.42 eV (42% of a typical shift of 1 eV) in 38 lines counted from another element's or from a metal's Fermi level. Our marks are 25% with nine right signs in ten for each of the first two groups, and 0.5 eV for the third. By those, the first misses. Without GeO₂'s values, whose miss led us to change Ge's PAW file, the first group was 0.29 eV (26.6%) off, and the first misses. 49 more measured values have no calculated one. A measured peak's assignment to a bonding is itself often inferred, and some were measured on another shell, as Ga's and Ge's 3d. Of the shifts in the first two groups, O's 12 were 0.50 eV (32.1%) off. As a test of the frozen core, HSE06's shifts between gas molecules were set against all-electron ΔSCF in PySCF: O 1s was, on average over 15 shifts, 0.02 eV (1%) off; Al 2p was, on average over 2 shifts, 0.15 eV (12%) off; Hf 4f was, on average over 3 shifts, 0.29 eV (21%) too large. The oxide's binding energies include this model's interface dipole, and are probably too high: against 18 measurements, such stacks' barriers for electrons in our DFT code's HSE06 were 0.8 eV off on average (25%) with oxidised interfaces and 1.3 eV (42%) with stoichiometric ones, mostly too low. In r²SCAN, in two stacks on Ru, a 4 × 4 mesh of k-points lowered the metal's line by 0.12 to 0.13 eV, which can be most of a metal atom's shift, and six of the oxide's by up to 0.06 eV (6% of a shift of 1 eV). In four stacks, twice the area moved eight of the oxide's lines by −0.07 to +0.12 eV. It raised most those whose hole draws part of an electron into the oxide, as happens where the barrier is low. ", "notes": ["No value is given where the hole and its periodic images pull an empty level of the oxide down to the Fermi level, and so draw electrons from the metal, which sudden photoemission need not do. That is so in r²SCAN, LAK and PBEsol for Hf241 in the clean stack and Hf200 in the clean stack.", "A hole within 3.5 Å of the metal can take much of an electron from it. Its value is then that of this well-screened state, which lies up to about 1 eV under the poorly screened one, may hold only part of the line's intensity, and doesn't count in a mean line. That is so in r²SCAN, LAK and PBEsol for Hf143 in the clean stack, Hf246 in the clean stack and Hf246 with the defect.", "With spin, our DFT code's r²SCAN gives some of the clean stack's atoms moments of up to 0.6 μB, which these runs lack."], "conventions": "A shift is positive where the binding energy is higher, and counts from a layer's mean line in the clean stack: O 1s and Hf 4f from that of the amorphous HfO₂ and Al 2p from that of the electrode. A mean line is that of the layer's regular inner atoms, with their mean initial state and the mean screening of up to three of them. In the oxide they are those 3 to 5.5 Å from the metal, which screens them more than it would a thick film, and so unevenly that this zero is uncertain by a few tenths of an eV. A shift's initial-state part is that of the core's Kohn–Sham level in the ground state, and its final-state part is the rest, which comes from how the hole is screened. Each binding energy is calculated as a difference from the same line in a gas, and put on an absolute scale by the measured O 1s at 539.9 eV in H₂O (as given in Huang, J. Chem. Theory Comput., 20, 7990, 2024) and Al 2p at 79.33 eV in Al(C₅H₇O₂)₃ (as given in Schaaf, Lawrence Berkeley Laboratory preprint LBL-4176, 1975, on an old scale that is probably about 0.2 eV low). A shift uses no measured value. Bader charges are our DFT code's, in r²SCAN, without the hole. Atoms keep their numbers in the clean stack. A depth counts from the plane that divides two layers, which an interface's own atoms can lie on either side of. Added atoms follow the last. A change is an atom's binding energy with the defect, less its own in the clean stack. Places in Å count from the defect's centre, with z across the layers.", "mean_lines_of_the_clean_stack": [{"line": "Al 2p", "layer": "electrode", "inner_atoms": 8, "of_which_a_hole_counts_in_the_mean": 1, "shift_eV": "the zero", "Al 2p binding energy from the Fermi level, eV": {"r²SCAN": 72.15, "LAK": 72.19, "PBEsol": 72.46}, "standard_deviation_of_their_initial_state_shifts_in_PBEsol_eV": 0.05}, {"line": "Hf 4f", "layer": "amorphous HfO₂", "inner_atoms": 19, "of_which_a_hole_counts_in_the_mean": 0, "shift_eV": "the zero", "standard_deviation_of_their_initial_state_shifts_in_PBEsol_eV": 0.31}, {"line": "O 1s", "layer": "amorphous HfO₂", "inner_atoms": 40, "of_which_a_hole_counts_in_the_mean": 3, "shift_eV": "the zero", "O 1s binding energy from the Fermi level, eV": {"r²SCAN": 531.42, "LAK": 531.39, "PBEsol": 531.46}, "standard_deviation_of_their_initial_state_shifts_in_PBEsol_eV": 0.31, "part of the line that is screening by the other layers, in the continuum model, eV": -0.3}], "the_same_atoms_in_the_clean_stack": [{"atom": "Al5", "place": "in the electrode's outer plane at interface 2", "bonds_angstrom": {"Ti28": 2.754, "Ti25": 2.827, "Ti23": 2.864, "Ti37": 2.88, "Ti6": 2.925, "Ti4": 3.006, "Hf246": 3.014, "Ti1": 3.098, "Ti8": 3.114, "Hf273": 3.219}, "bader_charge": -1.27, "Al 2p shift, eV": {"r²SCAN": -0.25, "LAK": -0.28, "PBEsol": -0.18}, "parts_of_PBEsol's_shift_eV": {"initial_state": -0.06, "final_state": -0.12}, "Al 2p binding energy from the Fermi level, eV": {"r²SCAN": 71.9, "LAK": 71.91, "PBEsol": 72.28}}, {"atom": "Hf246", "place": "2.5 Å into the amorphous HfO₂ from the electrode's outer plane at interface 2", "bonds_angstrom": {"O157": 1.997, "O217": 2.009, "O144": 2.064, "O146": 2.257, "O115": 2.325, "Al5": 3.014}, "bader_charge": 2.32, "Hf 4f binding energy from the Fermi level, less that of gaseous HfF₄ from the vacuum, eV": {"r²SCAN": -8.93, "LAK": -8.78, "PBEsol": -8.87}, "its_gain_of_electrons_with_the_hole_in_r²SCAN": 0.55}, {"atom": "O194", "place": "4.4 Å into the amorphous HfO₂ from the electrode's outer plane at interface 2", "bonds_angstrom": {"Hf214": 2.03, "Hf273": 2.062, "Hf210": 2.311}, "bond_angles_degrees": [104, 119, 132], "bader_charge": -1.34, "O 1s shift, eV": {"r²SCAN": -0.11, "LAK": -0.08, "PBEsol": -0.12}, "parts_of_PBEsol's_shift_eV": {"initial_state": -0.05, "final_state": -0.07}, "O 1s binding energy from the Fermi level, eV": {"r²SCAN": 531.32, "LAK": 531.31, "PBEsol": 531.34}, "its_gain_of_electrons_with_the_hole_in_r²SCAN": 0.0}], "with_the_defect": [{"place": "1.8 Å into the amorphous HfO₂ from the electrode's outer plane at interface 2", "new_bonds_angstrom": {"Al5–O286": 1.82, "Hf120–O157": 2.08, "Hf246–O286": 2.0, "Hf273–O286": 2.13}, "broken_bonds_angstrom": {"O157–Hf273": 3.34}, "atoms_with_a_hole": [{"atom": "O286", "which": "added", "place": "1.8 Å into the amorphous HfO₂ from the electrode's outer plane at interface 2", "bonds_angstrom": {"Al5": 1.823, "Hf246": 2.003, "Hf273": 2.129}, "bond_angles_degrees": [107, 113, 136], "bader_charge": -1.53, "O 1s shift, eV": {"r²SCAN": -0.41, "LAK": -0.43, "PBEsol": -0.4}, "parts_of_PBEsol's_shift_eV": {"initial_state": -0.31, "final_state": -0.09}, "O 1s binding energy from the Fermi level, eV": {"r²SCAN": 531.02, "LAK": 530.96, "PBEsol": 531.06}, "its_gain_of_electrons_with_the_hole_in_r²SCAN": 0.0}, {"atom": "Al5", "which": "bonded to the added O", "place": "in the electrode's outer plane at interface 2", "bonds_angstrom": {"O286": 1.823, "Ti28": 2.704, "Ti25": 2.777, "Ti37": 2.834, "Ti23": 2.841, "Ti6": 3.068, "Ti8": 3.14, "Ti1": 3.152, "Ti4": 3.157}, "bader_charge": -0.36, "Al 2p shift, eV": {"r²SCAN": 0.51, "LAK": 0.5, "PBEsol": 0.47}, "parts_of_PBEsol's_shift_eV": {"initial_state": 0.36, "final_state": 0.11}, "Al 2p binding energy from the Fermi level, eV": {"r²SCAN": 72.67, "LAK": 72.69, "PBEsol": 72.93}, "change_eV": {"r²SCAN": 0.77, "LAK": 0.78, "PBEsol": 0.65}, "parts_of_PBEsol's_change_eV": {"initial_state": 0.42, "final_state": 0.23}}, {"atom": "Hf246", "which": "bonded to the added O", "place": "2.7 Å into the amorphous HfO₂ from the electrode's outer plane at interface 2", "bonds_angstrom": {"O286": 2.003, "O217": 2.059, "O144": 2.065, "O157": 2.069, "O146": 2.193, "O115": 2.296}, "bader_charge": 2.63, "Hf 4f binding energy from the Fermi level, less that of gaseous HfF₄ from the vacuum, eV": {"r²SCAN": -8.45, "LAK": -8.28, "PBEsol": -8.49}, "its_gain_of_electrons_with_the_hole_in_r²SCAN": 0.52, "change_eV": {"r²SCAN": 0.48, "LAK": 0.51, "PBEsol": 0.38}, "parts_of_PBEsol's_change_eV": {"initial_state": 0.06, "final_state": 0.32}}, {"atom": "O194", "which": "3.3 Å from the defect's centre", "place": "4.4 Å into the amorphous HfO₂ from the electrode's outer plane at interface 2", "bonds_angstrom": {"Hf273": 2.026, "Hf214": 2.107, "Hf210": 2.295}, "bond_angles_degrees": [115, 116, 128], "bader_charge": -1.36, "O 1s shift, eV": {"r²SCAN": 0.24, "LAK": 0.29, "PBEsol": 0.19}, "parts_of_PBEsol's_shift_eV": {"initial_state": 0.24, "final_state": -0.05}, "O 1s binding energy from the Fermi level, eV": {"r²SCAN": 531.67, "LAK": 531.68, "PBEsol": 531.65}, "its_gain_of_electrons_with_the_hole_in_r²SCAN": 0.0, "change_eV": {"r²SCAN": 0.35, "LAK": 0.37, "PBEsol": 0.31}, "parts_of_PBEsol's_change_eV": {"initial_state": 0.29, "final_state": 0.02}}], "near_atoms_angstrom": {"O286": [0.0, 0.0, 0.0], "Al5": [0.03, 0.16, 1.82], "Hf246": [-1.12, 1.41, -0.88], "Hf273": [1.68, -1.18, -0.55], "O157": [0.37, 1.34, -2.31], "O134": [2.63, 0.54, -0.23], "O217": [-2.72, 0.29, -0.21], "O166": [0.44, -2.78, -0.18], "O144": [-0.34, 3.22, -0.27], "O194": [1.69, -1.33, -2.57], "Ti8": [-0.14, -2.98, 1.71], "O103": [-1.13, -1.9, -2.65], "Ti6": [-3.02, -0.15, 1.71], "O146": [-2.02, 0.87, -2.81], "Ti1": [3.15, 0.6, 1.74], "Hf210": [-0.04, -0.28, -3.65], "Ti4": [-0.07, 3.31, 1.78]}, "PBEsol's initial-state changes of the near atoms' lines, with no hole, eV": {"Al5 2p": 0.42, "Hf246 4f": 0.06, "Hf273 4f": -0.06, "O157 1s": -0.15, "O134 1s": -0.03, "O217 1s": -0.2, "O166 1s": -0.09, "O144 1s": -0.03, "O194 1s": 0.29, "Ti8 2p": -0.05, "O103 1s": 0.01, "Ti6 2p": -0.03, "O146 1s": -0.02, "Ti1 2p": -0.02, "Hf210 4f": 0.15, "Ti4 2p": 0.02}}], "agreement_of_the_functionals_on_the_changes": {"margin": 0.1, "all methods": {"on_each_atom's_sign": {"agree": 3, "disagree": 0}, "on_each_pair's_order": {"agree": 2, "disagree": 0, "too_close_to_tell": 1}}, "LAK against r²SCAN": {"on_each_atom's_sign": {"agree": 3, "disagree": 0}, "on_each_pair's_order": {"agree": 3, "disagree": 0}, "mean_difference": 0.02, "mean_absolute_difference_as_percent_of_the_mean_size": 3.8, "mean_absolute_difference_in_changes_between_atoms_as_percent_of_their_mean_size": 4.8}, "PBEsol against r²SCAN": {"on_each_atom's_sign": {"agree": 3, "disagree": 0}, "on_each_pair's_order": {"agree": 2, "disagree": 0, "too_close_to_tell": 1}, "mean_difference": -0.0867, "mean_absolute_difference_as_percent_of_the_mean_size": 16.2, "mean_absolute_difference_in_changes_between_atoms_as_percent_of_their_mean_size": 19.0}}, "median minutes for one hole on 32 CPUs, with each functional starting from the last one's orbitals": {"PBEsol": 21.6, "r²SCAN": 12.1, "LAK": 13.4}, "run_times": ["single points of the ground state in VASP, in PBEsol, then r²SCAN, then LAK, 2 runs (285 to 286 atoms): 2,051 to 4,732 s each on 32 vCPUs (AMD EPYC, Intel Xeon).", "single points with a core hole in VASP, in PBEsol, then r²SCAN, then LAK, 14 runs (285 to 286 atoms): 1,807 to 8,550 s each on 32 vCPUs (AMD EPYC, Intel Xeon)."]}